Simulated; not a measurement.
{"formula": "Mg3Al14O24", "space_group": "Cm", "property": "point defect", "of": {"defect": "F on O's site", "site": ["O", "2a", 0.2669, 0, 0.6333]}, "method": {"name": "r²SCAN supercell at one k-point, searched from several starting structures in PBEsol, corrected for its size, and set against HSE06's band edges", "program": "VASP 6.6.1, with our DFT code for the band edges and the permittivity, and pydefect 0.10.1 for the correction", "known_error": "Twenty donors' levels were 0.15 eV from measured ones on average, but the seven deeper than 0.1 eV were 0.4 off and the worst 1.4; formation energies were 0.5 eV off for Schottky and Frenkel pairs, nearly all in halides, and a like calculation of neutral oxygen vacancies was 0.8 eV off."}, "notes": ["Charges from +1 to −1 were calculated, in a supercell of 82 atoms whose images lie 9.7 Å apart. There, at one mean-value k-point, away from Γ, VASP relaxed 14 defect structures with PBEsol, and then, with r²SCAN, the best at each charge that the defect held. A relaxation stops, often at its first step in the second functional, once it is predicted to gain under 4 meV more in the first or 8 meV in the second, and that gain is counted. One that runs out of steps may have up to 50 meV left. The size correction (after Kumagai and Oba) uses a static permittivity of 8.1 to 8.6 by axis. Of three sites it is on the one that is lowest at a charge of +1, by 0.96 and 1.53 eV in PBEsol. Its other charges were started only there, and on another site its levels may differ. Of the 18 sites that O has, only three were calculated.", "The remaining notes are on the crystal's structure and ground state.", "The gap in r²SCAN is typically 20 to 30% too narrow, by our tests."], "caution": "Some of these results are doubtful; see the notes after them.", "values": {"host_band_gap_eV": 6.43, "stable_charges": [1, 0], "further_charges_may_be_stable": true, "transition_levels": [{"charges": "+1/0", "above_valence_band_eV": null, "below_conduction_band_eV": null}], "formation_energy_with_fermi_level_at_valence_band_top_eV": {"+1": -4.03, "0": null, "-1": 8.84}, "formation_energy_with_fermi_level_in_mid_gap_eV": -0.81, "growth_for_these_energies": {"favours_the_defect": "most", "chemical_potentials_from_elements_at_0_K_eV": {"F": -5.39, "O": -5.51}, "in_equilibrium_with": ["the phases into which the crystal would decompose, in its place", "elemental Al", "solid Al₂O₃ from the Materials Project", "solid MgAl₂O₄ from the Materials Project", "solid MgF₂ from the Materials Project"]}, "unpaired_electrons": {"+1": 0, "0": 1}}, "structure": {"cell": {"a": 18.573, "b": 5.679, "c": 8.019, "beta": 114.62}, "sites": [["Mg", "2a", 0, 0, 0], ["Mg", "2a", 0.1724, 0, 0.4174], ["Mg", "2a", 0.5067, 0, 0.755], ["Al", "2a", 0.0913, 0, 0.7106], ["Al", "2a", 0.3333, 0, 0.3383], ["Al", "2a", 0.4166, 0, 0.0467], ["Al", "2a", 0.588, 0, 0.2076], ["Al", "2a", 0.668, 0, 0.672], ["Al", "2a", 0.752, 0, 0.3736], ["Al", "2a", 0.8396, 0, 0.0851], ["Al", "2a", 0.9195, 0, 0.5448], ["Al", "4b", 0.004, 0.2481, 0.3804], ["Al", "4b", 0.1732, 0.2453, 0.0374], ["Al", "4b", 0.3337, 0.242, 0.7231], ["O", "2a", 0.0773, 0, 0.462], ["O", "2a", 0.0963, 0, 0.953], ["O", "2a", 0.2467, 0, 0.1356], ["O", "2a", 0.2669, 0, 0.6333], ["O", "2a", 0.4134, 0, 0.8079], ["O", "2a", 0.4235, 0, 0.2989], ["O", "2a", 0.5816, 0, 0.4526], ["O", "2a", 0.5979, 0, 0.9872], ["O", "2a", 0.7517, 0, 0.1263], ["O", "2a", 0.7557, 0, 0.6238], ["O", "2a", 0.9064, 0, 0.7604], ["O", "2a", 0.9242, 0, 0.3048], ["O", "4b", 0.0005, 0.2216, 0.608], ["O", "4b", 0.0052, 0.2798, 0.151], ["O", "4b", 0.1614, 0.2519, 0.7937], ["O", "4b", 0.1711, 0.2807, 0.279], ["O", "4b", 0.3358, 0.2706, 0.4615], ["O", "4b", 0.3471, 0.2528, 0.9654]], "relaxed_in": "r²SCAN", "starting_structure": "a calculated one from the Materials Project"}, "ground_state": {"method": "r²SCAN", "program": "our DFT code", "energy_above_hull_meV_per_atom": 21, "magnetic_order": "none"}, "notes_on_the_results": {"notes": ["Aligned by the mean electrostatic potential, HSE06's valence-band top lies 0.92 eV below r²SCAN's, and its conduction-band bottom 0.12 eV above r²SCAN's, whose gap is 5.40 eV with the supercell's settings. Unless it is said below, a deep level stays put while those edges move, so its depth changes by that edge's shift.", "It isn't known whether the defect can turn negative.", "At a charge of +1, it has 2 Al at 1.94 Å and 1 Mg at 1.95 Å, where O had 2 Al at 1.79 Å and 1 Mg at 1.88 Å. At a charge of 0 the defect has the localised electron. 30% of its orbital is on one Al, with 13% on one F and 25% in all on two O nearby. The Al's 5 bonds to O, of 1.83 to 2.03 Å, lengthen by between 0.02 and 0.21 Å, and its bond to F, of 1.95 Å, lengthens by 0.53 Å.", "At a charge of −1 it or the atoms near it can rearrange, but the best such structure that was found misses being stable by 0.38 eV where it comes nearest: it has 2 Al at 1.83 to 2.14 Å and 1 Mg at 1.97 Å, where O had 2 Al at 1.79 Å and 1 Mg at 1.88 Å, and lies 0.6 Å off the site, and one O atom has moved 1.0 Å away from the defect's site.", "These energies put the crystal 21 meV per atom above its competing phases of other formulas, which is within the functional's error, so it is taken as level with them, which narrows the chemical potentials' range or fixes them.", "The following capture's numbers are only for information, and aren't settled, since the energy of one of its two charges isn't. At a charge of 0 the defect can capture a hole from the valence-band top, which frees 6.06 eV. The atoms then move, by 3.5 amu^½ Å in mass-weighted distance, and give 2.58 eV to phonons, so the emission peaks at 3.48 eV. Of that relaxation, 0.47 eV is the correction for the cell's size, mostly for the ions' polarisation beyond it. The motion and its forces are only those within the cell. By the forces that set off that motion, the phonons' mean energy is 56 meV, and so the Huang–Rhys factor is 46. That makes the band 0.89 eV wide at half its height in the cold, and 1.00 eV at 300 K. The two states' parabolas cross 1.2 eV up, which is the classical barrier to capture without light. Any error in HSE06's gap passes into these energies.", "At a charge of 0 the electron is loosely trapped. In our tests such ones came out up to 1.1 eV deeper than in HSE06, so that charge's energy and levels aren't settled.", "These numbers aren't settled, and are only for information. With the Fermi level at the valence-band top, the formation energy came out at 2.03 eV at a charge of 0. A localised carrier's energy is from an orbital of the distorted cell without it, and moves with its band edge from r²SCAN to HSE06. Counted from the valence-band top, the runs put the level (+1/0) at 6.06 eV.", "F₂ and O₂ are taken as no richer than at 1000 K and 1 bar, and all else is at 0 K. With the Fermi level less than 4.03 eV above the valence-band top its energy is below zero, so it would form until it had pushed the Fermi level back.", "Only the nearest neighbours are listed, so longer bonds may be left out. HSE06 often makes so wide a gap too narrow, by a few tenths of an eV or, in the widest, by over 2 eV, so levels may lie further from one edge or both than is given, and one just inside the true gap may be missed. The edges' error also passes into the formation energies of charged states, and of those with a shallow or localised carrier."]}, "run_times": {"this_property": ["Our DFT code, r²SCAN single point (41 atoms, 24 k-points): 41 s on 4 vCPUs (Intel Xeon).", "Our DFT code, HSE06 single point (41 atoms, 16 k-points): 83 s on 16 vCPUs (AMD EPYC).", "Our DFT code, r²SCAN single point with band energies (41 atoms, 48 k-points, bands at 4 k-points): 14 s on 16 vCPUs (AMD EPYC).", "Our DFT code, r²SCAN DFPT Γ-point phonons, permittivity and Born charges with their ground state (41 atoms, 24 k-points, further k-points of its own for the field's response): 1.9 min on 16 vCPUs (AMD EPYC).", "pydefect, finite-size charge corrections, 16 runs: 2 s each on 4 vCPUs (AMD EPYC), summing to 32 s.", "Its runs, timed or not, include those on the perfect crystal, and any on an element, but not those behind its hull of competing phases."]}}